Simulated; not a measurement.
{"formula": "C18H14N2O4", "space_group": "P-1", "property": "effective masses", "method": {"name": "r²SCAN+rVV10 without spin–orbit coupling or phonons, as the bare bands' conductivity masses, averaged over each edge's carriers at 300 K", "program": "The DFT code and BoltzTraP2 26.3.1"}, "notes": ["A carrier's mass is the harmonic mean over directions.", "The distance to the next band is the least at one k-point, among the states within 0.1 eV of the edge.", "A density-of-states mass gives the effective density of states at 300 K, and can lie under the conductivity mass where a band isn't parabolic.", "Coordinates of k are in the reciprocal axes of the conventional cell.", "The remaining notes are on the crystal's structure and ground state.", "In a crystal of molecules, the gap in r²SCAN+rVV10 was typically 35 to 45% narrower than by G₀W₀ in our tests."], "values": {"electron_mass_mₑ": 16, "electron_masses_by_direction_mₑ": {"at 7° from [1−11]": 9.0, "at 19° from [110]": 21, "at 9° from [011]": 35}, "electron_density_of_states_mass_mₑ": 13, "effective_density_of_conduction_states_at_300_K_per_cm3": 1.2e+21, "conduction_bottom_at": "zone-boundary point k = (0.5, −0.5, 0.5)", "distance_to_the_next_conduction_band_eV": 0.35, "hole_mass_mₑ": 6.0, "hole_masses_by_direction_mₑ": {"at 4° from [111]": 2.7, "at 21° from a": 12, "at 18° from [01−1]": 26}, "hole_density_of_states_mass_mₑ": 7.7, "effective_density_of_valence_states_at_300_K_per_cm3": 5.3e+20, "valence_top_at": "zone-boundary point k = (0.5, −0.5, 0)", "distance_to_the_next_valence_band_eV": 0.01}, "structure": {"cell": {"a": 6.678, "b": 6.759, "c": 8.209, "alpha": 99.3, "beta": 96.85, "gamma": 106.54}, "sites": [["C", "2i", 0.0279, 0.419, 0.0404], ["C", "2i", 0.0413, 0.8339, 0.7817], ["C", "2i", 0.101, 0.6871, 0.8586], ["C", "2i", 0.211, 0.3636, 0.0192], ["C", "2i", 0.2573, 0.2114, 0.0979], ["C", "2i", 0.3094, 0.5409, 0.5105], ["C", "2i", 0.3582, 0.391, 0.5905], ["C", "2i", 0.3943, 0.8047, 0.3257], ["C", "2i", 0.4499, 0.6502, 0.4188], ["H", "2i", 0.1394, 0.916, 0.702], ["H", "2i", 0.1612, 0.5744, 0.5166], ["H", "2i", 0.1941, 0.9613, 0.291], ["H", "2i", 0.2476, 0.6578, 0.8379], ["H", "2i", 0.2475, 0.3027, 0.6591], ["H", "2i", 0.3185, 0.4345, 0.9413], ["H", "2i", 0.3946, 0.1606, 0.0798], ["O", "2i", 0.2259, 0.8534, 0.3635], ["O", "2i", 0.4963, 0.8755, 0.222], ["N", "2i", 0.1349, 0.1159, 0.1973]], "relaxed_in": "r²SCAN+rVV10", "starting_structure": "a measured one from the Crystallography Open Database"}, "ground_state": {"method": "r²SCAN+rVV10", "program": "dft", "energy_above_hull_meV_per_atom": 194, "magnetic_order": "none"}, "notes_on_the_results": {"on_the_method": {"known_error": "We have no test on crystals of molecules or on bands as narrow as its electrons' and holes', whose masses depend strongly on the functional, and whose real carriers often hop as small polarons."}}, "run_times": {"this_property": ["r²SCAN+rVV10 single point with band energies, 5 runs (38 atoms, 30 k-points): from 10 s (bands at 14 k-points) to 22 s (bands at 320 k-points) on 16 vCPUs (AMD EPYC), summing to 74 s.", "BoltzTraP2, band interpolation and Boltzmann transport (38 atoms, 8 bands, 359 irreducible k-points): 11 s on 4 vCPUs (AMD EPYC).", "Together these used 20 vCPU-minutes."]}}